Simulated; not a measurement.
{"formula": "BaZnSn2S6", "space_group": "C2/c", "property": "band gap", "method": {"name": "HSE06, without phonons or spin–orbit coupling, but for the values that name the coupling", "program": "dft", "known_error": "In our tests on 150 semiconductors to which it gave 1 to 4 eV, HSE06 missed the measured gap by 0.3 eV on average, and was up to about 1 eV too narrow in ionic ones."}, "notes": ["The change that spin–orbit coupling makes to the gap is from HSE06 made self-consistent with it."], "structure": {"cell": {"a": 14.096, "b": 11.77, "c": 6.894, "beta": 116.11}, "sites": [["Ba", "4e", 0, 0.1933, 0.25], ["Zn", "4e", 0, 0.6435, 0.25], ["Sn", "8f", 0.233, 0.1022, 0.8917], ["S", "8f", 0.0981, 0.419, 0.1022], ["S", "8f", 0.1276, 0.0221, 0.0548], ["S", "8f", 0.1532, 0.2798, 0.7186]], "relaxed_in": "r²SCAN+rVV10", "starting_structure": "a calculated one from the Alexandria database"}, "values": {"band_gap_eV": 2.29, "gap_type": "direct", "valence_top_at": "Γ", "conduction_bottom_at": "Γ", "least_direct_gap_eV": 2.29, "band_gap_with_spin_orbit_eV": 2.29, "least_direct_gap_with_spin_orbit_eV": 2.29}, "ground_state": {"method": "r²SCAN+rVV10", "program": "dft", "energy_above_hull_meV_per_atom": 91, "band_gap_eV": 1.71, "band_gap_with_spin_orbit_eV": 1.72, "magnetic_order": "none"}, "run_times": {"this_property": ["HSE06 single point with band energies (20 atoms, 24 k-points, bands at 5 k-points): 29 s on 32 vCPUs (AMD EPYC).", "HSE06 single point (20 atoms, 12 k-points): 16 s on 16 vCPUs (AMD EPYC).", "HSE06+SOC single point (20 atoms, 12 k-points): 1.8 min on 16 vCPUs (AMD EPYC).", "Together these used 48 vCPU-minutes."]}}